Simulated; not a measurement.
{"formula": "Nb3SI3Br3Cl", "space_group": "P3m1", "property": "electric field gradients and quadrupole couplings", "method": {"name": "r²SCAN+rVV10", "program": "dft", "known_error": "In our tests on 74 crystals, 83 quadrupole couplings of various elements lay typically 10% from the measured ones, and within 25% four times in five, though small ones can be far off."}, "notes": ["The gradients are for atoms at rest. Vzz is the tensor's principal value of largest size. A coupling is the size of eQVzz/h, for the isotope's tabulated quadrupole moment Q (Stone, IAEA, INDC(NDS)-0833, 2021).", "Spin–orbit coupling is left out, which can move the gradients at and beside I. In our tests it moved some heavy elements' by next to nothing, and Bi's in Bi₂Se₃ by over half."], "caution": "Some of these results are doubtful; see the notes after them.", "values": {"sites": {"Nb": {"Vzz_1e21_V_per_m2": -8.28, "asymmetry": 0.01, "isotope": "93Nb", "quadrupole_coupling_size_MHz": 64.1, "highest_NQR_line_MHz": 10.7}, "S": {"Vzz_1e21_V_per_m2": -2.77, "asymmetry": 0.0, "isotope": "33S", "quadrupole_coupling_size_MHz": 4.66, "highest_NQR_line_MHz": 2.33}, "I": {"Vzz_1e21_V_per_m2": -27.3, "asymmetry": 0.84, "isotope": "127I", "quadrupole_coupling_size_MHz": 454, "highest_NQR_line_MHz": 123}, "Br": {"Vzz_1e21_V_per_m2": -12.6, "asymmetry": 0.47, "isotope": "79Br", "quadrupole_coupling_size_MHz": 94.1, "highest_NQR_line_MHz": 48.8}, "Cl": {"Vzz_1e21_V_per_m2": -6.97, "asymmetry": 0.0, "Vzz_axis": "along c", "isotope": "35Cl", "quadrupole_coupling_size_MHz": 13.8, "highest_NQR_line_MHz": 6.89}}}, "structure": {"cell": {"a": 7.301, "c": 6.553}, "sites": [["Nb", "3d", 0.1325, 0.8675, 0], ["S", "1a", 0, 0, 0.2601], ["I", "3d", 0.5026, 0.4974, 0.2486], ["Br", "3d", 0.8321, 0.1679, 0.7434], ["Cl", "1b", "1/3", "2/3", 0.8202]], "relaxed_in": "r²SCAN+rVV10", "starting_structure": "a calculated one from the Open Quantum Materials Database"}, "ground_state": {"method": "r²SCAN+rVV10", "program": "dft", "energy_above_hull_meV_per_atom": 32, "magnetic_order": "none"}, "notes_on_the_results": {"notes": ["By Löwdin's projections, Cl's p orbital along the axis of Vzz holds 1.89 electrons, and the two across it 1.79 each on average. These counts move charge from anions to cations, so they compare only between sites with like neighbours, and to about 0.03 electron. In our tests an imbalance of under 0.2 electron followed the gradient poorly.", "Where the asymmetry is near 1, Vzz's sign and axis say little.", "The remaining notes are on the crystal's structure and ground state.", "At its size, the gap in r²SCAN+rVV10 is typically 20 to 40% too narrow, by our tests, and can be under half the real one."]}, "run_times": {"this_property": ["r²SCAN+rVV10 single point with electric field gradients (11 atoms, 150 k-points): 22 s on 4 vCPUs (Intel Xeon).", "r²SCAN+rVV10 single point (11 atoms, 150 k-points): 29 s on 4 vCPUs (Intel Xeon).", "Together these used 3.4 vCPU-minutes."]}}